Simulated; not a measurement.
{"material": "amorphous Si₀.₇La₀.₃O₁.₈₅ on 4H-SiC", "family": "amorphous insulators on GaN and silicon carbide", "design": {"channel": "4H-SiC", "host": "Si", "guest": "La", "share": 0.3, "nitrogen": 0}, "what": "one cell of amorphous Si₀.₇La₀.₃O₁.₈₅", "formula": "La12O74Si28", "method": "Quenched from the melt with the learned potential PET-MAD, which also gave the vibrations, and relaxed with its cell in r²SCAN (our DFT code). The gap with vibrations is from one snapshot, so its difference from the gap at rest is noisy. A gap is at Γ. It passes over one filled level for every 20 anions, and up to as many empty ones that are spread over fewer than ten atoms. The optical permittivity is from r²SCAN in VASP.", "check_against_measurements": {"summary": "Barriers for holes were compared with 18 photoemission values from three groups, mostly of simple oxides on GaN. A change of insulator within one group's values was 0.63 eV off, against 1.03 eV for predicting no change, but among the metal oxides alone it was hardly better than predicting no change. Barriers for electrons failed the same check (1.6 eV off, no better than no change), and oxynitrides, the interface's own dipole and the other properties are unchecked.", "properties": {"barrier for holes": {"bar": "missed, with an error in a change of 0.63 eV, where 0.5 was allowed and predicting no change gives 1.03", "least_change_taken_as_resolved": "0.65 eV"}}, "failed": {"barrier for electrons": "an error in a change of 1.63 eV, against a bar of 0.50 and 1.60 for predicting no change"}}, "known_limit": "Against 12 measured cases on GaN and SiC, ten of this method's conduction edges were within about 0.8 eV, as often high as low. MgO's was about 3 eV too low, and that of an oxide of Al and Ti 1.5 eV too high. So a change in the barrier for electrons between insulators was no better than predicting none.", "caveats": ["By our own rule, a cell is partly crystallised if its cations' strongest Bragg peak is over half a perfect crystal's. Glassy ones have 0.15 to 0.4 of it, and some lie between.", "The hybrid's gaps of these glasses can miss those of real films by about 2 eV either way. Silica's is 9.9 eV against a measured 8.9 (Afanas'ev and Stesmans, 2000), and MgO's barriers on GaN are 2.3 eV for holes and 0.1 for electrons, against a measured 1.2 and 2.8 (Supardan and colleagues, 2019)."], "quench_ps": 13.8, "partly_crystallised": false, "density_g_cm3": 3.656, "optical_permittivity_zz": 2.761, "gap_ev": {"r2scan": 4.993, "hse06": 6.281, "dielectric_dependent_pbe0": 8.118, "dielectric_dependent_pbe0_with_vibrations": 7.824}, "cations": {"La": {"anions_around": 7.083, "median_bond_angstrom": 2.547}, "Si": {"anions_around": 4.0, "median_bond_angstrom": 1.628}}, "largest_force_left_ev_angstrom": 0.056, "structure_from_learned_potential": {"lattice_angstrom": [[11.827, 0.0, 0.0], [0.0, 11.827, 0.0], [0.0, 0.0, 11.827]], "sites_fractional": [["O", 0.5109, 0.9476, 0.5933], ["O", 0.039, 0.2505, 0.6109], ["O", 0.1581, 0.0746, 0.0606], ["Si", 0.3842, 0.2953, 0.3352], ["O", 0.7043, 0.0185, 0.6739], ["Si", 0.664, 0.8978, 0.9217], ["Si", 0.5959, 0.1926, 0.4195], ["O", 0.7448, 0.6219, 0.2639], ["Si", 0.2267, 0.6499, 0.229], ["O", 0.4945, 0.2108, 0.3206], ["O", 0.3963, 0.6968, 0.5523], ["O", 0.9509, 0.4423, 0.6399], ["O", 0.4162, 0.0945, 0.7169], ["O", 0.257, 0.933, 0.2704], ["O", 0.7829, 0.1188, 0.221], ["Si", 0.8787, 0.6034, 0.2469], ["La", 0.2925, 0.4435, 0.7792], ["Si", 0.3499, 0.9365, 0.1688], ["O", 0.8711, 0.0146, 0.3969], ["Si", 0.6398, 0.2639, 0.8907], ["O", 0.8282, 0.4175, 0.9611], ["La", 0.3704, 0.7886, 0.8879], ["La", 0.9328, 0.3103, 0.8215], ["Si", 0.7835, 0.3462, 0.0684], ["O", 0.034, 0.5748, 0.7923], ["O", 0.5044, 0.6503, 0.7566], ["O", 0.6094, 0.3911, 0.8659], ["O", 0.59, 0.7714, 0.4047], ["Si", 0.6634, 0.7238, 0.509], ["O", 0.3895, 0.4624, 0.0326], ["O", 0.0123, 0.1582, 0.2612], ["O", 0.4908, 0.2655, 0.0755], ["La", 0.667, 0.5828, 0.8663], ["O", 0.6749, 0.2987, 0.4187], ["O", 0.2759, 0.2189, 0.3757], ["O", 0.7333, 0.2148, 0.7975], ["Si", 0.2808, 0.1271, 0.0347], ["O", 0.0073, 0.1916, 0.9393], ["La", 0.2807, 0.5341, 0.4658], ["O", 0.5914, 0.94, 0.0288], ["O", 0.8942, 0.2761, 0.1214], ["La", 0.6273, 0.7698, 0.1717], ["O", 0.2375, 0.8857, 0.797], ["O", 0.3255, 0.872, 0.0541], ["O", 0.7311, 0.9098, 0.2471], ["Si", 0.0355, 0.6796, 0.0788], ["Si", 0.4319, 0.5819, 0.0939], ["La", 0.9659, 0.0087, 0.5747], ["La", 0.6283, 0.466, 0.3219], ["O", 0.3135, 0.646, 0.123], ["O", 0.364, 0.0753, 0.134], ["O", 0.0522, 0.7443, 0.9564], ["Si", 0.4518, 0.0724, 0.5901], ["O", 0.2489, 0.2086, 0.5916], ["Si", 0.7733, 0.082, 0.7773], ["Si", 0.1491, 0.2045, 0.6877], ["O", 0.9452, 0.044, 0.0897], ["O", 0.7084, 0.7732, 0.95], ["O", 0.0777, 0.5577, 0.0202], ["O", 0.7546, 0.9979, 0.885], ["O", 0.5756, 0.8928, 0.8082], ["O", 0.601, 0.6049, 0.5514], ["O", 0.0559, 0.3893, 0.4319], ["O", 0.5064, 0.574, 0.2078], ["Si", 0.117, 0.9436, 0.7807], ["La", 0.5805, 0.1087, 0.1297], ["O", 0.503, 0.6567, 0.0044], ["O", 0.1328, 0.0722, 0.7164], ["O", 0.4696, 0.9024, 0.2299], ["O", 0.9805, 0.6525, 0.5828], ["O", 0.4067, 0.4977, 0.6272], ["Si", 0.0386, 0.0713, 0.9886], ["O", 0.8168, 0.5885, 0.741], ["La", 0.4035, 0.8423, 0.4158], ["O", 0.4191, 0.4019, 0.4094], ["Si", 0.0558, 0.3851, 0.5658], ["O", 0.032, 0.8818, 0.696], ["O", 0.2819, 0.7045, 0.3418], ["Si", 0.4792, 0.6142, 0.6271], ["O", 0.7964, 0.7167, 0.4831], ["O", 0.3402, 0.3469, 0.2172], ["O", 0.39, 0.2921, 0.8181], ["O", 0.9194, 0.4775, 0.2221], ["O", 0.9115, 0.683, 0.1345], ["Si", 0.615, 0.9135, 0.6776], ["O", 0.2359, 0.6276, 0.866], ["O", 0.3369, 0.0918, 0.9155], ["Si", 0.4209, 0.1645, 0.8342], ["O", 0.1195, 0.7257, 0.1788], ["Si", 0.7619, 0.0185, 0.3198], ["O", 0.1712, 0.4469, 0.6085], ["O", 0.0517, 0.9722, 0.899], ["O", 0.9541, 0.6448, 0.3552], ["O", 0.9964, 0.8367, 0.4509], ["O", 0.5309, 0.1698, 0.5393], ["Si", 0.379, 0.3366, 0.0858], ["Si", 0.9391, 0.5749, 0.6884], ["Si", 0.2434, 0.132, 0.4767], ["La", 0.0685, 0.3673, 0.2417], ["O", 0.3512, 0.044, 0.4986], ["La", 0.064, 0.9537, 0.2945], ["O", 0.8982, 0.1066, 0.7365], ["O", 0.7086, 0.2376, 0.0107], ["O", 0.1881, 0.526, 0.2707], ["O", 0.6466, 0.07, 0.3792], ["O", 0.1523, 0.2939, 0.7879], ["O", 0.6643, 0.8012, 0.6241], ["Si", 0.1043, 0.6278, 0.8974], ["Si", 0.9091, 0.1503, 0.174], ["O", 0.7003, 0.3962, 0.1611], ["O", 0.5492, 0.1573, 0.8859], ["Si", 0.9334, 0.7175, 0.4695], ["O", 0.1329, 0.058, 0.4549], ["O", 0.2701, 0.2648, 0.0372]]}, "structure_after_r2scan": {"lattice_angstrom": [[11.789, -0.154, -0.108], [-0.154, 11.82, 0.407], [-0.108, 0.407, 11.873]], "sites_fractional": [["O", 0.505, 0.9238, 0.5941], ["O", 0.0524, 0.2688, 0.6265], ["O", 0.1515, 0.1264, 0.0495], ["Si", 0.3737, 0.2763, 0.3309], ["O", 0.6935, 0.0089, 0.67], ["Si", 0.6595, 0.8873, 0.9226], ["Si", 0.5823, 0.1761, 0.4205], ["O", 0.7462, 0.6298, 0.2708], ["Si", 0.2406, 0.65, 0.2206], ["O", 0.4687, 0.1768, 0.3356], ["O", 0.4145, 0.6826, 0.5436], ["O", 0.9648, 0.4567, 0.631], ["O", 0.4412, 0.0535, 0.7351], ["O", 0.254, 0.9511, 0.2775], ["O", 0.7784, 0.1438, 0.2292], ["Si", 0.8788, 0.604, 0.2607], ["La", 0.3326, 0.433, 0.7844], ["Si", 0.3368, 0.9488, 0.1699], ["O", 0.8656, 0.0053, 0.3906], ["Si", 0.6235, 0.2633, 0.89], ["O", 0.8296, 0.4161, 0.92], ["La", 0.3426, 0.7941, 0.9154], ["La", 0.9085, 0.3102, 0.786], ["Si", 0.7856, 0.3578, 0.0376], ["O", 0.0316, 0.5706, 0.7967], ["O", 0.526, 0.6165, 0.745], ["O", 0.5884, 0.3906, 0.8681], ["O", 0.5981, 0.7847, 0.3967], ["Si", 0.6747, 0.7276, 0.4978], ["O", 0.4005, 0.4651, 0.0519], ["O", 0.0054, 0.185, 0.2708], ["O", 0.5204, 0.2883, 0.1355], ["La", 0.6765, 0.5803, 0.8728], ["O", 0.6611, 0.2847, 0.4027], ["O", 0.2647, 0.2213, 0.4], ["O", 0.6973, 0.2091, 0.7892], ["Si", 0.2817, 0.1434, 0.0139], ["O", 0.9728, 0.1949, 0.9228], ["La", 0.3022, 0.5189, 0.4584], ["O", 0.5714, 0.9269, 0.0144], ["O", 0.892, 0.2989, 0.1129], ["La", 0.6289, 0.7713, 0.1728], ["O", 0.2085, 0.8842, 0.8125], ["O", 0.2903, 0.885, 0.0651], ["O", 0.7118, 0.9423, 0.2242], ["Si", 0.0397, 0.6669, 0.0776], ["Si", 0.4406, 0.5889, 0.0916], ["La", 0.9499, 0.0036, 0.5847], ["La", 0.642, 0.4434, 0.2803], ["O", 0.3242, 0.6576, 0.1112], ["O", 0.3611, 0.0836, 0.116], ["O", 0.0598, 0.73, 0.9518], ["Si", 0.4519, 0.05, 0.6012], ["O", 0.2509, 0.1896, 0.6166], ["Si", 0.7505, 0.0833, 0.7693], ["Si", 0.1524, 0.2042, 0.7088], ["O", 0.9463, 0.068, 0.1076], ["O", 0.7189, 0.7747, 0.9735], ["O", 0.0765, 0.5427, 0.0296], ["O", 0.7412, 0.9994, 0.8832], ["O", 0.5857, 0.8586, 0.8051], ["O", 0.6205, 0.6023, 0.5376], ["O", 0.0931, 0.4122, 0.4441], ["O", 0.5158, 0.5865, 0.2062], ["Si", 0.0902, 0.9465, 0.8079], ["La", 0.5772, 0.0901, 0.1252], ["O", 0.5046, 0.6626, 0.9927], ["O", 0.1042, 0.0756, 0.7371], ["O", 0.4617, 0.9128, 0.2208], ["O", 0.9866, 0.6688, 0.5865], ["O", 0.4321, 0.476, 0.6098], ["Si", 0.0266, 0.0917, 0.9935], ["O", 0.8173, 0.5835, 0.7311], ["La", 0.4093, 0.8413, 0.4146], ["O", 0.426, 0.3912, 0.3744], ["Si", 0.0792, 0.4031, 0.5776], ["O", 0.9929, 0.8899, 0.7316], ["O", 0.2968, 0.7029, 0.3304], ["Si", 0.502, 0.5956, 0.6142], ["O", 0.8076, 0.7373, 0.4706], ["O", 0.3136, 0.3046, 0.207], ["O", 0.412, 0.2684, 0.7605], ["O", 0.8984, 0.4702, 0.2703], ["O", 0.9174, 0.6621, 0.135], ["Si", 0.616, 0.8924, 0.6745], ["O", 0.2397, 0.6127, 0.8737], ["O", 0.3143, 0.0917, 0.8966], ["Si", 0.4196, 0.149, 0.8238], ["O", 0.1263, 0.714, 0.1724], ["Si", 0.7545, 0.0275, 0.3167], ["O", 0.1941, 0.4595, 0.6271], ["O", 0.0428, 0.9769, 0.9319], ["O", 0.963, 0.6597, 0.3552], ["O", 0.0124, 0.8486, 0.4521], ["O", 0.5317, 0.1506, 0.5474], ["Si", 0.3987, 0.3342, 0.1002], ["Si", 0.943, 0.5808, 0.6879], ["Si", 0.2377, 0.126, 0.5008], ["La", 0.0661, 0.3834, 0.2551], ["O", 0.3403, 0.0324, 0.519], ["La", 0.0631, 0.9793, 0.3043], ["O", 0.8698, 0.1231, 0.7178], ["O", 0.7063, 0.2433, 0.0044], ["O", 0.2121, 0.5197, 0.2606], ["O", 0.6425, 0.06, 0.3861], ["O", 0.1778, 0.2869, 0.8054], ["O", 0.6765, 0.7959, 0.6147], ["Si", 0.1076, 0.6111, 0.9014], ["Si", 0.9042, 0.1749, 0.1793], ["O", 0.7141, 0.4457, 0.1002], ["O", 0.5268, 0.1599, 0.9167], ["Si", 0.9439, 0.7294, 0.4665], ["O", 0.1198, 0.0623, 0.4759], ["O", 0.3278, 0.2746, 0.9993]]}, "run_times": ["r²SCAN and HSE06 on the channel's crystal in our DFT code (8 atoms): 8 s on 16 vCPUs (Intel Xeon).", "melt, quench and vibrations of the glass with PET-MAD, 6 runs (114 atoms): 1,766 to 1,977 s each on 4 vCPUs (AMD EPYC).", "r²SCAN relaxation of the glass in our DFT code, 6 runs (114 atoms): 134 to 541 s each on 16 vCPUs (AMD EPYC, Intel Xeon).", "levels of the glass in our DFT code, once with HSE06 and twice with dielectric-dependent PBE0, 6 runs (114 atoms): 305 to 503 s each on 16 vCPUs (AMD EPYC, Intel Xeon).", "melt and quench of the insulator on the channel with PET-MAD, 10 runs (277 atoms): 1,100 to 1,581 s each on 16 vCPUs (AMD EPYC).", "r²SCAN relaxation of the stack in our DFT code, 10 runs (373 atoms): 198 to 495 s each on 16 vCPUs (AMD EPYC, Intel Xeon)."]}